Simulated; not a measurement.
{"formula": "LaPuCd2As2O2", "space_group": "P4mm", "property": "refractive index and optical absorption", "method": {"name": "r²SCAN by independent particles, moved to HSE06's gap, without excitons, local fields, phonons or spin–orbit coupling", "program": "dft", "known_error": "In our test on PbTe, whose gap spin–orbit coupling nearly closes, this method falsely made it a solar cell of 28% efficiency."}, "notes": ["Spin–orbit coupling, which is left out, splits a partly filled f shell, and may change the gap and this spectrum markedly.", "The onsets share the error of HSE06's gap. We have no test on such magnets, and in our tests on four magnetic dioxides of actinides HSE06 missed the measured gap by 0.3 eV on average.", "The remaining notes are on the crystal's structure and ground state.", "A partly filled 5f shell has several states in r²SCAN, and a calculation can end in one that is up to 0.1 eV per atom above the lowest, with another gap and another ranking of the magnetic orders.", "r²SCAN puts the filled 5f levels of plutonium too high and the empty ones too low, so the real gap may be much wider than r²SCAN's.", "The ground state's two gaps alone don't show whether spin–orbit coupling has inverted the bands.", "With spin–orbit coupling a gap in r²SCAN is usually too narrow, unless the bands are inverted, so it needn't be nearer the real one than the gap without.", "r²SCAN can choose the wrong magnetic order, or give one to a crystal that really has none."], "caution": "Some of these results are doubtful; see the notes after them.", "structure": {"cell": {"a": 4.2, "c": 9.212}, "sites": [["La", "1a", 0, 0, 0], ["Pu", "1b", 0.5, 0.5, 0.2458], ["Cd", "2c", 0.5, 0, 0.6248], ["As", "1a", 0, 0, 0.4334], ["As", "1b", 0.5, 0.5, 0.822], ["O", "2c", 0.5, 0, 0.1315]], "relaxed_in": "r²SCAN", "starting_structure": "a calculated one from the Open Quantum Materials Database"}, "values": {"refractive_index_at_long_wavelengths": 3.0, "electronic_permittivity": 8.99, "refractive_index_at_589_nm": 3.42, "refractive_index_at_589_nm_by_polarisation": {"across c": 3.43, "along c": 3.4}, "birefringence_at_long_wavelengths": 0.025, "birefringence_at_589_nm": 0.032, "abbe_number": null, "onset_of_direct_absorption_at_1_per_μm_eV": 1.88, "onset_above_band_gap_eV": 0.33, "onset_of_direct_absorption_at_10_per_μm_eV": 2.63, "direct_absorption_at_589_nm_per_μm": 0.67, "efficiency_of_an_ideal_solar_cell_0.5_μm_thick_by_direct_absorption_percent": 21.8}, "ground_state": {"method": "r²SCAN", "program": "dft", "energy_above_hull_meV_per_atom": 25, "magnetic_order": "antiferromagnetic"}, "notes_on_the_results": {"notes": ["Spin–orbit coupling takes much of r²SCAN's gap, so this spectrum, which lacks it, may be far from the real one.", "Every transition is moved up by 1.03 eV, which makes the least direct gap 1.55 eV, as in HSE06. That is also its band gap.", "The transition across r²SCAN's least direct gap is weak: its Kane energy 2|p|²/m is 0.02 eV, as a mean over polarisations (0.03 across c and 0.00 along c). That is summed over the 2 transitions within about 0.03 eV of the lowest. The first transition at that point whose mean Kane energy is 1 eV or more lies 1.89 eV higher.", "Direct absorption that is under 1 per μm, but can still matter in a thick piece, begins at the least direct gap of 1.55 eV.", "Some polarisation reaches 1 per μm at 1.60 eV, but from 1.63 to 1.83 eV none does, and only at 1.93 eV do they all. By axis, it is first reached at 1.60 eV across c and 1.93 eV along c. In between, the strongest absorption falls back to 0.74 per μm, at 1.73 eV.", "Up to 9 eV, the mean ε₂, smoothed by 0.1 eV, has a peak of 21 at 4.7 eV.", "Light of 589 nm lies above the direct gap, so the index there is the real part of a complex one, which we haven't tested and which can change fast with the wavelength. The mean index rises by 0.3646 from 656 to 486 nm, for an Abbe number of 6.7, which doesn't count, since the crystal absorbs at or near those wavelengths.", "Sunlight (AM1.5G) offers 27.2 mA/cm² above the band gap of 1.55 eV, of which a film 500 nm thick on a mirror, with no reflection at its front, absorbs 19.0. With only the radiative loss of a perfect absorber with that gap, a film's efficiency would be 21.8%. That is as uncertain as the absorption near the edge.", "The shift exceeds the gap that it corrects, so the strength of the absorption near the edge is uncertain. Where that absorption is strong, the index is uncertain too, even at long wavelengths. In a magnet one shift for all transitions is crude, and those within an ion's own shell, which colour many such crystals, are missing. With Pu, spin–orbit coupling could lower the edge by anything from almost nothing to about 1.2 eV, and no value from this spectrum is corrected for that. If p, d or f levels of Pu form a band edge, spin–orbit coupling mixes them, which can brighten a weak or forbidden transition, though not one that parity forbids, and can shrink the spread between polarisations. r²SCAN misplaces the f levels of La and Pu, so the transitions from or to them are unreliable.", "A weaker band lies below the main absorption, and the onset at 1 per μm may be either's.", "The remaining notes are on the crystal's structure and ground state.", "The ground state's moments on plutonium are the spins alone, without the orbital moments that spin–orbit coupling brings. The real moments on plutonium, and their order, may be quite different, or they may vanish."]}, "run_times": {"this_property": ["HSE06 single point with band energies, 2 runs (16 atoms, 32 k-points, bands at 1 k-point, spin-polarised): 5.2 to 19 min each on 16 vCPUs (Intel Xeon).", "PBEsol+U single point, 2 runs (16 atoms, 8 k-points, spin-polarised): 22 to 26 s each on 4 vCPUs (Intel Xeon).", "PBEsol+U search for the lowest filling of the orbitals (16 atoms, 8 k-points, spin-polarised, light settings): 4.9 min on 4 vCPUs (Intel Xeon).", "r²SCAN single point with independent-particle optics (16 atoms, 128 k-points, 111 empty bands, k·p interpolation between the k-points, spin-polarised): 21 min on 16 vCPUs (Intel Xeon).", "r²SCAN single point with independent-particle optics (16 atoms, 128 k-points, 1 k-point for the optics, 71 empty bands, spin-polarised): 5.7 min on 4 vCPUs (Intel Xeon).", "Together these used 13 vCPU-hours."]}}